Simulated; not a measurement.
{"formula": "C12H16ClN3O2S", "space_group": "P-1", "property": "relaxed structure and formation energy", "method": {"name": "r²SCAN+rVV10", "program": "dft", "known_error": "On molecular and organic crystals with hydrogen in our tests, none with a Hubbard U, it put 14 formation energies 0.1 eV per atom below their measured enthalpies, and made volumes 5% too small, on average. Its competing phases and elements may have used any of our builds. Put on one zero, their energies agreed within 0.13 meV per atom in nine of ten, but about one magnetic run in fifty ended in another state."}, "notes": ["The hull is built from a list of measured and predicted phases of these elements, in the same method. Most of those were relaxed by a learned potential and then loosely by DFT, which in a few left the potential's cell as it was.", "The formation energy leaves out zero-point energy, which matters with so much hydrogen, and in our tests those of compounds rich in N–H bonds lay 0.06 to 0.19 eV per atom below their measured enthalpies.", "The cohesive energy is relative to free atoms, and not to free molecules.", "An organic compound can lie far above the hull and still keep, since its bonds change only over high barriers.", "The groups are judged by their atoms' distances, and leave out bonds to metals.", "A label such as C1 counts that element's sites, in the structure's order.", "The formation energy is relative to graphite, H₂ molecules, O₂ molecules, N₂ molecules, orthorhombic S₈ and Cl₂ molecules.", "Our list of phases has no other structure of this formula, so none was compared.", "In a crystal of molecules, the gap in r²SCAN+rVV10 was typically 35 to 45% narrower than by G₀W₀ in our tests."], "values": {"formation_energy_eV_per_atom": -0.25, "energy_above_hull_meV_per_atom": 173, "cohesive_energy_eV_per_atom": 4.66, "band_gap_eV": 3.49, "gap_is_direct": false, "least_direct_gap_eV": 3.51, "density_g_per_cm3": 1.53, "volume_Å3_per_atom": 9.38, "magnetic_order": "none", "covalent_groups_of_non_metals_per_formula_unit": {"C12H14ClN3OS": 1, "H2O": 1}, "dimensions_of_bonding": 0, "is_polar": false, "nearest_neighbours_Å": {"H–O": 0.97, "H–N": 1.02, "C–H": 1.08, "C–O": 1.23, "C–N": 1.31, "C–C": 1.38, "C–Cl": 1.73, "C–S": 1.74}, "neighbours": {"C1": "2 C at 1.39 and 1.41 Å (122° apart) and 1 S at 1.74 Å", "C2, C5 and C10": "1 H at 1.08 Å and 2 C at 1.38 to 1.39 Å (C–C–C 118 to 121°)", "C3": "2 N at 1.31 and 1.35 Å (121° apart) and 1 S at 1.76 Å", "C4": "1 O at 1.23 Å and 2 N at 1.34 and 1.39 Å", "C6 and C11": "2 H at 1.10 Å (107° apart) and 2 C at 1.52 Å (C–C–C 111 to 113°)", "C7": "1 N at 1.37 Å and 2 C at 1.40 and 1.41 Å", "C8": "2 H at 1.09 and 1.10 Å (106° apart), 1 N at 1.45 Å and 1 C at 1.52 Å (N–C–C 110°)", "C9": "3 H at 1.09 Å and 1 C at 1.52 Å", "C12": "2 C at 1.38 and 1.40 Å (120° apart) and 1 Cl at 1.73 Å", "H1": "1 N at 1.02 Å, facing 1 O at 2.00 Å (N–H···O 146°)", "H2, H3, H4, H5, H6, H8, H9, H10, H11, H12, H14 and H16": "1 C at 1.08 to 1.10 Å", "H7": "1 N at 1.03 Å, facing 1 O at 1.78 Å (N–H···O 153°)", "H13": "1 O at 0.97 Å, facing 1 O at 1.92 Å (O–H···O 150°)", "H15": "1 O at 0.98 Å, facing 1 N at 1.87 Å (O–H···N 165°)", "O1": "1 C at 1.23 Å", "O2": "2 H at 0.97 and 0.98 Å (103° apart)", "N1 and N2": "1 H at 1.02 to 1.03 Å and 2 C at 1.34 to 1.45 Å (C–N–C 121 to 123°)", "N3": "2 C at 1.31 and 1.37 Å (110° apart)", "S": "2 C at 1.74 and 1.76 Å (88° apart)", "Cl": "1 C at 1.73 Å"}, "lowest_mixture_of_other_formulas": [{"formula": "C", "share_of_atoms": 0.343}, {"formula": "(NH4)2S", "space_group": "Fm-3m", "share_of_atoms": 0.314, "formation_energy_eV_per_atom": -0.377, "structure_is_from": "OQMD"}, {"formula": "H2O", "space_group": "R-3", "share_of_atoms": 0.171, "formation_energy_eV_per_atom": -1.067, "structure_is_from": "the Materials Project"}, {"formula": "NH4Cl", "space_group": "P-43m", "share_of_atoms": 0.171, "formation_energy_eV_per_atom": -0.706, "structure_is_from": "the Materials Project"}], "energy_above_that_mixture_meV_per_atom": 173}, "structure": {"cell": {"a": 6.827, "b": 7.334, "c": 14.477, "alpha": 94.85, "beta": 91.39, "gamma": 114.36}, "sites": [["C", "2i", 0.0148, 0.0204, 0.2777], ["C", "2i", 0.0464, 0.9332, 0.6356], ["C", "2i", 0.0856, 0.915, 0.1227], ["C", "2i", 0.1102, 0.2997, 0.0143], ["C", "2i", 0.1141, 0.1913, 0.4306], ["C", "2i", 0.1928, 0.5682, 0.2496], ["C", "2i", 0.2328, 0.0944, 0.256], ["C", "2i", 0.2668, 0.5267, 0.1554], ["C", "2i", 0.2959, 0.7571, 0.4092], ["C", "2i", 0.3304, 0.2677, 0.4107], ["C", "2i", 0.3769, 0.7136, 0.3165], ["C", "2i", 0.3895, 0.2209, 0.3241], ["H", "2i", 0.0695, 0.6328, 0.8905], ["H", "2i", 0.0715, 0.2296, 0.4988], ["H", "2i", 0.0728, 0.6301, 0.2408], ["H", "2i", 0.1115, 0.4262, 0.28], ["H", "2i", 0.2141, 0.9914, 0.62], ["H", "2i", 0.1841, 0.8268, 0.3993], ["H", "2i", 0.2238, 0.8405, 0.0091], ["H", "2i", 0.2107, 0.6183, 0.4414], ["H", "2i", 0.3488, 0.6676, 0.1239], ["H", "2i", 0.3838, 0.4613, 0.162], ["H", "2i", 0.4273, 0.8592, 0.4581], ["H", "2i", 0.455, 0.3629, 0.4627], ["H", "2i", 0.4537, 0.6798, 0.9636], ["H", "2i", 0.4601, 0.8541, 0.285], ["H", "2i", 0.4858, 0.8379, 0.8958], ["H", "2i", 0.4952, 0.6505, 0.3269], ["O", "2i", 0.2866, 0.3255, 0.9846], ["O", "2i", 0.38, 0.7532, 0.9363], ["N", "2i", 0.083, 0.3871, 0.0952], ["N", "2i", 0.0803, 0.8282, 0.0358], ["N", "2i", 0.2688, 0.0324, 0.1685], ["S", "2i", 0.1489, 0.1279, 0.8185], ["Cl", "2i", 0.3411, 0.6786, 0.6995]], "relaxed_in": "r²SCAN+rVV10", "before_relaxation": {"source": "a measured one from the Crystallography Open Database", "space_group": "P-1", "cell": {"a": 7.008, "b": 7.632, "c": 14.826, "alpha": 96.57, "beta": 91.45, "gamma": 114.78}, "sites": [["C", "2i", 0.0162, 0.0197, 0.2748], ["C", "2i", 0.0435, 0.9336, 0.64], ["C", "2i", 0.0856, 0.9153, 0.1235], ["C", "2i", 0.1065, 0.2977, 0.0145], ["C", "2i", 0.1119, 0.1874, 0.4256], ["C", "2i", 0.1845, 0.5627, 0.2468], ["C", "2i", 0.2279, 0.0927, 0.2553], ["C", "2i", 0.2567, 0.5188, 0.1555], ["C", "2i", 0.288, 0.7516, 0.4047], ["C", "2i", 0.3225, 0.2626, 0.408], ["C", "2i", 0.3625, 0.7054, 0.3135], ["C", "2i", 0.3802, 0.2164, 0.3235], ["H", "2i", 0.0471, 0.6459, 0.8909], ["H", "2i", 0.0751, 0.2195, 0.483], ["H", "2i", 0.0821, 0.6152, 0.2381], ["H", "2i", 0.1148, 0.4422, 0.2724], ["H", "2i", 0.1847, 0.9831, 0.628], ["H", "2i", 0.1927, 0.8102, 0.3959], ["H", "2i", 0.1964, 0.8539, 0.0129], ["H", "2i", 0.2169, 0.6336, 0.4307], ["H", "2i", 0.3263, 0.6385, 0.1294], ["H", "2i", 0.3577, 0.4643, 0.1635], ["H", "2i", 0.4072, 0.8403, 0.445], ["H", "2i", 0.4255, 0.3445, 0.4534], ["H", "2i", 0.432, 0.6853, 0.9612], ["H", "2i", 0.4339, 0.8251, 0.2876], ["H", "2i", 0.4618, 0.8303, 0.902], ["H", "2i", 0.4637, 0.6518, 0.3232], ["O", "2i", 0.2785, 0.3255, 0.9869], ["O", "2i", 0.3834, 0.7561, 0.9378], ["N", "2i", 0.0789, 0.3817, 0.0939], ["N", "2i", 0.079, 0.8288, 0.037], ["N", "2i", 0.2642, 0.031, 0.1685], ["S", "2i", 0.1442, 0.1283, 0.8206], ["Cl", "2i", 0.3558, 0.6869, 0.6979]]}}, "measured": ["Measured at an unlisted temperature: a = 7.008 Å, b = 7.632 Å, c = 14.826 Å, α = 96.57°, β = 91.45° and γ = 114.78° (Acta Crystallographica E, 2006; COD 2209709). The relaxed volume is 7.9% smaller. In the measured cell, the relaxed fractional coordinates put every atom but H within 0.11 Å of its measured place, and every H within 0.26 Å. A measured place of H is often rough, above all where it was found with X-rays, which hardly see H and put it too near the atom that it is bonded to."], "notes_on_the_results": {"notes": ["DFT reaches this structure both by itself and after a learned potential has taken the relaxation's first steps. No distortion of lower symmetry was looked for, except any that an order of spins or orbitals brings, so the crystal may be unstable against one.", "Its volume ends 8% smaller than in the measured structure from which it began. The calculation leaves out thermal and zero-point expansion.", "The strongest bonds, judged by their lengths, form separate C₁₂H₁₄ON₃SCl and H₂O groups, and the shortest contact between those is H–O at 1.78 Å. Between atoms other than H it is O–N at 2.74 Å.", "No moments survive from a start with parallel spins.", "The band gap is indirect, from the zone-boundary point k = (0, 0.5, 0) to Γ. The least direct gap lies at the zone-boundary point k = (0, 0.5, 0). Here k is in the reciprocal axes of the conventional cell."]}, "run_times": {"relaxation_and_ground_state": ["The learned potential PET-MAD, first guess at the structure, which DFT may not use (70 atoms): 38 s on 4 vCPUs (Intel Xeon).", "r²SCAN+rVV10 single point, 2 runs (70 atoms, 18 k-points, spin-polarised): 16 to 20 s each on 16 vCPUs (AMD EPYC).", "r²SCAN+rVV10 relaxation, 5 runs (70 atoms): from 14 s (18 k-points, 2 steps) to 80 s (72 k-points, 2 steps) on 16 vCPUs, summing to 3.0 min.", "r²SCAN+rVV10 single point with band energies, 4 runs (70 atoms, 18 k-points): from 14 s (bands at 15 k-points) to 25 s (bands at 71 k-points) on 16 vCPUs, summing to 75 s.", "Together these used 80 vCPU-minutes."]}}